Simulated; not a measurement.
{"formula": "Ra2AmIrO6", "space_group": "Fm-3m", "property": "plasma frequency and Fermi velocity", "method": {"name": "r²SCAN", "program": "The DFT code and BoltzTraP2 26.3.1", "known_error": "In our tests on 28 metals, its plasma frequencies missed the measured ones by 13% in the median and were mostly too high, most of all in the magnets Fe and FeSn, at 1.7 and 2.6 times the measured."}, "notes": ["BoltzTraP2 interpolated the bands from 120 irreducible k-points. The sums over the Fermi surface are at 300 K, without spin–orbit coupling. The plasma frequency is Drude's, unscreened. All electrons are taken to have one mean free path λ, which isn't calculated. Correlations that make electrons heavier are left out.", "In reality an actinide's 5f bands are much changed by spin–orbit coupling and by correlation, which are left out, so these figures are only a rough guide wherever those bands reach the Fermi level.", "These are the figures of the magnetic order that is given, and can change much with that order.", "The remaining notes are on the crystal's structure and ground state.", "Nearly all the compounds of Am and Ra from which the hull is built are copies of like elements' compounds, so a missing competing phase is likelier than usual.", "A partly filled 5f shell has several states in r²SCAN, and a calculation can end in one that is up to 0.1 eV per atom above the lowest, with another gap and another ranking of the magnetic orders. In our tests against measurement, r²SCAN bound trivalent americium too weakly, by about 0.8 eV for each Am atom, and tetravalent by 0.4. So it can make americium divalent where it really isn't.", "The ground state's moments on americium are the spins alone, without the orbital moments that spin–orbit coupling brings. In trivalent americium, the usual kind, the orbital moment cancels the spin, so americium may really have no moment.", "r²SCAN puts the filled 5f levels of americium too high and the empty ones too low, which can close a gap, and then makes its magnetic order unreliable.", "Without a U, r²SCAN can turn an insulating oxide or halide with moments into a metal.", "The magnetic orders were compared without spin–orbit coupling, which is strong on Ir, and can change which is lowest.", "r²SCAN can give a metal moments that are too large, or that the real one lacks, and can choose the wrong order."], "caution": "Some of these results are doubtful; see the notes after them.", "values": {"plasma_frequency_eV": 1.21, "rms_fermi_velocity_1e5_m_per_s": 2.08, "resistivity_times_mean_free_path_1e-16_ohm_m2": 74.2, "spin_polarisation_of_current_percent": 100}, "structure": {"cell": {"a": 8.501}, "sites": [["Ra", "8c", 0.25, 0.25, 0.25], ["Am", "4a", 0, 0, 0], ["Ir", "4b", 0.5, 0.5, 0.5], ["O", "24e", 0.2651, 0, 0]], "relaxed_in": "r²SCAN", "starting_structure": "a guess, made by putting other elements into another crystal's structure, with its cell estimated from like compounds, by learned potentials and a fit to DFT's volumes"}, "ground_state": {"method": "r²SCAN", "program": "dft", "energy_above_hull_meV_per_atom": 3, "magnetic_order": "ferrimagnetic"}, "notes_on_the_results": {"notes": ["The mean plasma frequency is 1.21 eV for the majority spin and 0.00 eV for the minority spin, which add in squares. In these sums the two spins have 0.20 and 0.00 states per eV and atom. With one relaxation time, the current's spin polarisation is 100%, in favour of the majority spin.", "In this method it has few carriers, whose number rests on a slight overlap of the bands, so these figures are only rough."]}, "run_times": {"this_property": ["r²SCAN single point with band energies (10 atoms, 8×8×8 k-mesh, bands at 29 k-points, spin-polarised): 78 s on 4 vCPUs (Intel Xeon).", "r²SCAN single point with band energies, 4 runs (10 atoms, 8×8×8 k-mesh, spin-polarised): from 20 s (bands at 56 k-points) to 46 s (bands at 320 k-points) on 16 vCPUs (Intel Xeon), summing to 2.2 min.", "BoltzTraP2, band interpolation and Boltzmann transport, 3 runs (10 atoms, 6 bands): from 4 s (29 irreducible k-points) to 4 s (120 irreducible k-points) on 4 vCPUs (AMD EPYC), summing to 12 s.", "Together these used 42 vCPU-minutes."]}}